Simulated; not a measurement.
{"formula": "Rb2MgNp2Se6", "space_group": "C2/m", "property": "band gap", "method": {"name": "HSE06, without phonons or spin–orbit coupling", "program": "dft", "known_error": "We have no test on such magnets, and in our tests on four magnetic dioxides of actinides HSE06 missed the measured gap by 0.3 eV on average."}, "notes": ["Whether the gap is direct is judged in the zone of the magnetic cell, which is twice as large as the crystal's primitive cell and folds its bands.", "Spin–orbit coupling, which is left out, splits a partly filled f shell, and may change this gap markedly.", "The remaining notes are on the crystal's structure and ground state.", "A partly filled 5f shell has several states in r²SCAN, and a calculation can end in one that is up to 0.1 eV per atom above the lowest, with another gap and another ranking of the magnetic orders.", "The ground state's moments on neptunium are the spins alone, without the orbital moments that spin–orbit coupling brings. The real moments on neptunium, and their order, may be quite different, or they may vanish.", "r²SCAN puts the filled 5f levels of neptunium too high and the empty ones too low, so the real gap may be much wider than r²SCAN's.", "r²SCAN+rVV10 can choose the wrong magnetic order, or give one to a crystal that really has none."], "caution": "Some of these results are doubtful; see the notes after them.", "values": {"band_gap_eV": 2.53, "gap_type": "indirect", "least_direct_gap_eV": 2.59, "band_gap_with_spin_orbit_eV": null}, "structure": {"cell": {"a": 7.114, "b": 12.292, "c": 8.382, "beta": 106.24}, "sites": [["Rb", "4g", 0, 0.1656, 0], ["Mg", "2c", 0, 0, 0.5], ["Np", "4h", 0, 0.3334, 0.5], ["Se", "4i", 0.267, 0, 0.3099], ["Se", "8j", 0.2293, 0.1656, 0.6913]], "relaxed_in": "r²SCAN+rVV10", "starting_structure": "a calculated one from the Alexandria database"}, "ground_state": {"method": "r²SCAN+rVV10", "program": "dft", "energy_above_hull_meV_per_atom": 18, "band_gap_eV": 1.39, "band_gap_with_spin_orbit_eV": 1.15, "magnetic_order": "antiferromagnetic"}, "notes_on_the_results": {"notes": ["HSE06's state is the lower of two that were found with the d or f orbitals filled differently, by 9 meV per atom.", "HSE06 with spin–orbit coupling isn't set up here for magnets. The change that the coupling makes in r²SCAN+rVV10 would leave a gap of 2.29 eV, but what it does to this partly filled shell there needn't hold in HSE06.", "The remaining notes are on the crystal's structure and ground state.", "The ground state's band edges weren't searched for again with spin–orbit coupling, so its gap with that may be too wide."]}, "run_times": {"this_property": ["HSE06 single point with band energies, 2 runs (22 atoms, 12 k-points, bands at 7 k-points, spin-polarised): 13 to 14 min each on 32 vCPUs (Intel Xeon).", "PBEsol+U single point, 2 runs (22 atoms, 4 k-points, spin-polarised): 31 to 77 s each on 4 vCPUs (Intel Xeon).", "PBEsol+U search for the lowest filling of the orbitals (22 atoms, 4 k-points, spin-polarised, light settings): 15 min on 4 vCPUs (Intel Xeon).", "Together these used 15 vCPU-hours."]}}